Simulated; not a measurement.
{"formula": "Mn2CoIr", "space_group": "I-4m2", "property": "relaxed structure and formation energy", "method": {"name": "r²SCAN", "program": "dft", "known_error": "On magnetic metals in our tests, it missed measured formation enthalpies by 0.08 eV per atom and volumes by 2% on average. Its competing phases and elements may have used any of our builds. Put on one zero, their energies agreed within 0.13 meV per atom in nine of ten, but about one magnetic run in fifty ended in another state."}, "notes": ["A learned potential took the relaxation's first steps, and DFT finished it. No distortion of lower symmetry was looked for, except any that an order of spins or orbitals brings, so the crystal may be unstable against one.", "The values with spin–orbit coupling rest on a further run, with no atom moved and the spins started along c. All the others leave it out.", "The hull is built from a list of measured and predicted phases of these elements, in the same method. Most of those were relaxed by a learned potential and then loosely by DFT, which in a few left the potential's cell as it was.", "In our tests the cohesive energies of 22 transition metals missed by 0.4 eV per atom on average, and a compound carries its elements' errors in proportion.", "The states at the Fermi level are averaged over about 0.1 eV.", "A label such as Mn1 counts that element's sites, in the structure's order.", "The formation energy is relative to antiferromagnetic δ-Mn (lower in r²SCAN than its usual form), ferromagnetic fcc Co (lower in r²SCAN than its usual form) and fcc Ir.", "r²SCAN puts the magnetic metals Cr, Fe and Co too low in energy beside many of their compounds, so one that has been made can seem unstable, most of all where that element is among its competing phases. In our tests, the formation energies of CoSb, Co₂P, Zr₂Co, HfCo₂, FeGe, FeSi and Cr₃Si lay about 0.1 to 0.2 eV per atom above measured ones, but those of Pt's alloys with Cr or Fe (CrPt₃, FePt, FePt₃ and Fe₃Pt) lay about as far below.", "r²SCAN can give a metal moments that are too large, or that the real one lacks, and can choose the wrong order.", "r²SCAN's large moments on Mn made several metals' volumes over 5% too large in our tests."], "values": {"formation_energy_eV_per_atom": -0.251, "energy_above_hull_meV_per_atom": 79, "cohesive_energy_eV_per_atom": 4.83, "band_gap_eV": 0.0, "states_at_fermi_level_per_eV_per_atom": 0.65, "unenhanced_sommerfeld_coefficient_mJ_per_K2_per_mol_of_atoms": 1.53, "density_g_per_cm3": 11.46, "volume_Å3_per_atom": 13.08, "magnetic_order": "ferrimagnetic", "kind_of_order_is_decided_in_this_method": true, "net_moment_μB_per_formula_unit": 2.02, "formation_energy_with_spin_orbit_eV_per_atom": -0.251, "band_gap_with_spin_orbit_eV": 0.0, "states_at_fermi_level_with_spin_orbit_per_eV_per_atom": 0.65, "dimensions_of_bonding": 3, "is_polar": false, "nearest_neighbours_Å": {"Mn–Co": 2.62, "Mn–Ir": 2.62, "Mn–Mn": 2.62}, "neighbours": {"Mn1": "4 Mn at 2.62 Å, 4 Ir at 2.62 Å and 4 Co at 2.69 Å [cuboctahedron]", "Mn2": "4 Mn at 2.62 Å, 4 Co at 2.62 Å and 4 Ir at 2.69 Å [cuboctahedron]", "Co": "8 Mn (4 at 2.62 and 4 at 2.69 Å) and 4 Ir at 2.62 Å [cuboctahedron]", "Ir": "8 Mn (4 at 2.62 and 4 at 2.69 Å) and 4 Co at 2.62 Å [cuboctahedron]"}, "shortest_distances_of_other_pairs_Å": {"Co–Co": 3.81, "Ir–Ir": 3.81}, "lowest_mixture_of_other_formulas": [{"formula": "MnIr", "space_group": "P4/mmm", "share_of_atoms": 0.5, "formation_energy_eV_per_atom": -0.471, "structure_is_by_analogy": true}, {"formula": "MnCo2", "space_group": "Cmmm", "share_of_atoms": 0.25, "formation_energy_eV_per_atom": -0.151, "structure_is_from": "our own calculations"}, {"formula": "Mn2Co", "space_group": "I4/mmm", "share_of_atoms": 0.25, "formation_energy_eV_per_atom": -0.227, "structure_is_from": "our own calculations"}], "energy_above_that_mixture_meV_per_atom": 79}, "structure": {"cell": {"a": 3.811, "c": 7.205}, "sites": [["Mn", "2a", 0, 0, 0], ["Mn", "2c", 0, 0.5, 0.25], ["Co", "2b", 0, 0, 0.5], ["Ir", "2d", 0, 0.5, 0.75]], "relaxed_in": "r²SCAN", "before_relaxation": {"source": "a calculated one from the Alexandria database", "space_group": "I-4m2", "cell": {"a": 3.659, "c": 7.35}, "sites": [["Mn", "2a", 0, 0, 0], ["Mn", "2c", 0, 0.5, 0.25], ["Co", "2b", 0, 0, 0.5], ["Ir", "2d", 0, 0.5, 0.75]]}}, "notes_on_the_results": {"notes": ["Another structure of this formula, one built by analogy with a form of Mn₂RhIr, in space group Fm-3m, lies 21 meV per atom below the crystal. That structure has a formation energy of −0.272 eV per atom and 13.3 Å³ per atom, and is listed with 4 atoms in its primitive cell. On its own mesh of k-points, that structure's gap is zero in r²SCAN."]}, "run_times": {"relaxation_and_ground_state": ["The learned potential PET-OMat, first guess at the structure, which DFT may not use (4 atoms): 8 s on 4 vCPUs (AMD EPYC).", "r²SCAN single point, 16 runs (spin-polarised): from 8 s (4 atoms, 200 k-points) to 29 s (8 atoms, 432 k-points, light settings) on 4 vCPUs (AMD EPYC), summing to 3.8 min.", "r²SCAN single point, 8 runs (8 atoms, spin-polarised): from 10 s (512 k-points, light settings) to 29 s (1,944 k-points) on 16 vCPUs (AMD EPYC), summing to 2.3 min.", "r²SCAN relaxation, 7 runs (4 atoms, 800 k-points, spin-polarised): from 13 s (2 steps) to 45 s (11 steps) on 4 vCPUs (AMD EPYC), summing to 3.0 min.", "r²SCAN relaxation, 6 runs (spin-polarised): from 14 s (8 atoms, 378 k-points, 4 steps) to 32 s (8 atoms, 384 k-points, 12 steps) on 16 vCPUs (AMD EPYC), summing to 2.4 min.", "r²SCAN single point with band energies (4 atoms, 3,888 k-points, bands at 336 k-points, spin-polarised): 16 s on 16 vCPUs (AMD EPYC).", "r²SCAN single point with density of states (4 atoms, 15×15×15 k-mesh, spin-polarised): 12 s on 16 vCPUs (AMD EPYC).", "r²SCAN+SOC single point with density of states (4 atoms, 15×15×15 k-mesh): 35 s on 16 vCPUs (AMD EPYC).", "Together these used 2.0 vCPU-hours."]}}